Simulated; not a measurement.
{"formula": "Pd12Cu3Au", "space_group": "P4/mmm", "property": "plasma frequency and Fermi velocity", "method": {"name": "r²SCAN", "program": "The DFT code and BoltzTraP2 26.3.1", "known_error": "In our tests on 28 metals, its plasma frequencies missed the measured ones by 13% in the median and were mostly too high, most of all in the magnets Fe and FeSn, at 1.7 and 2.6 times the measured."}, "caution": "Some of these results are doubtful; see the notes after them.", "values": {"plasma_frequency_eV": null, "rms_fermi_velocity_1e5_m_per_s": null, "resistivity_times_mean_free_path_1e-16_ohm_m2": null}, "structure": {"cell": {"a": 3.873, "c": 15.454}, "sites": [["Pd", "1a", 0, 0, 0], ["Pd", "1b", 0, 0, 0.5], ["Pd", "2g", 0, 0, 0.2445], ["Pd", "4i", 0, 0.5, 0.1224], ["Pd", "4i", 0, 0.5, 0.367], ["Cu", "1c", 0.5, 0.5, 0], ["Cu", "2h", 0.5, 0.5, 0.245], ["Au", "1d", 0.5, 0.5, 0.5]], "relaxed_in": "r²SCAN", "starting_structure": "a calculated one from the Alexandria database"}, "ground_state": {"method": "r²SCAN", "program": "dft", "energy_above_hull_meV_per_atom": 2, "magnetic_order": "none"}, "notes_on_the_results": {"notes": ["The sums over the Fermi surface are at 300 K, without spin–orbit coupling. The plasma frequency is Drude's, unscreened. All electrons are taken to have one mean free path λ, which isn't calculated. Correlations that make electrons heavier are left out. The figures below failed a check, so they are only a guide, and aren't given as values.", "The plasma frequency is 5.64 eV in the ab plane and 5.29 along c, with a root mean square of 5.53. The root-mean-square velocity is 3.83 × 10⁵ m/s. On their own k-mesh, these sums have 1.15 states per eV and atom at the Fermi level.", "The resistivity times λ is 7.46 × 10⁻¹⁶ Ω m² in the ab plane and 8.25 along c, with a harmonic mean of 7.71.", "These figures aren't quite converged: between the two densest k-meshes that were used, the lowest, the middle and the highest plasma frequency differ by 0.30, 0.20 and 0.20 eV, and their root mean square by 4%.", "These figures fail our check of the slopes at some points, where the interpolated ones are about 6% too shallow."]}, "run_times": {"this_property": ["r²SCAN single point with band energies, 42 runs (16 atoms, 196 k-points): from 12 s (bands at 44 k-points) to 80 s (bands at 320 k-points) on 16 vCPUs, summing to 28 min.", "BoltzTraP2, band interpolation and Boltzmann transport, 5 runs (16 atoms): from 7 s (13 bands, 44 irreducible k-points) to 30 s (15 bands, 1,467 irreducible k-points) on 4 vCPUs (AMD EPYC), summing to 74 s.", "BoltzTraP2, band interpolation and Boltzmann transport, 2 runs (16 atoms, 15 bands): 2.8 min (3,876 irreducible k-points) and 12 min (10,404 irreducible k-points) on 32 vCPUs (AMD EPYC).", "Together these used 15 vCPU-hours."]}}